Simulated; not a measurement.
{"material": "amorphous Si₀.₇Y₀.₃O₁.₈₅ on InGaAs₂", "family": "amorphous insulators on silicon, germanium and other cubic channels", "design": {"channel": "InGaAs2", "host": "Si", "guest": "Y", "share": 0.3, "nitrogen": 0}, "what": "one periodic stack of amorphous Si₀.₇Y₀.₃O₁.₈₅ and InGaAs₂(001), with two interfaces", "formula": "Ga24In24Y16As40O110Si37", "method": "A stack is periodic, with two abrupt interfaces on InGaAs₂(001), and has no native oxide, interlayer, hydrogen or fixed charge. Both of the channel's faces end in Ga and In. The insulator has just enough extra anions to take the electrons of the faces' cut bonds. The channel is an unstrained, ordered cell of eight atoms, and not a random alloy. The insulator was melted and quenched between the faces by the learned potential PET-MAD, with every mass set to 25 u, under restraints that keep the channel whole, its back bonds free of anions, the anions apart and the film unpolarised. Then r²SCAN relaxed it for up to about eight steps at one k-point, with the channel's inner planes held, and lined up the two sides by the potentials at their atoms. The insulator's edges are medians over 6 cells of the glass alone, which PET-MAD quenched and r²SCAN relaxed. They are from PBE0 with 1/ε∞ of exact exchange, in one snapshot of PET-MAD's zero-point and 300 K vibrations. The channel's edges are HSE06's at r²SCAN's lattice, with the valence edge raised as spin–orbit coupling raises r²SCAN's. The code is our DFT code, but for the channel's lattice and spin–orbit shift and the glass's ε∞, which are VASP's.", "check_against_measurements": {"summary": "This method failed its check, against internal photoemission from one group on 12 channels and photoemission from seven groups on silicon. Between channels, a change in the insulator's conduction edge over the channel's valence edge was 0.68 eV off (root mean square), where 0.5 was allowed and predicting no change gives 0.70. A change of insulator was 0.69 eV off for electrons, against 0.64, and 0.87 for holes, against 0.92. Without silica, both were about twice as far off as predicting no change. Against internal photoemission, the conduction edges of insulators other than silica lay 0.5 eV too low on silicon, on average, and 0.5 eV too high on germanium. Barriers for holes were 0.7 eV too high on average, and Al₂O₃'s and HfO₂'s on silicon 0.9 to 2.3 eV too high. Nine of the alloy channels weren't compared, SiGe among them. The channel's gap, which the barrier for electrons subtracts, is unchecked, as are the density, the permittivity and the bonds.", "properties": {}}, "caveats": ["The potential feels no long-range field, and it sets where the ions near the interface end up, and so the interface's dipole. Melting eight pairs again in r²SCAN moved their mean barriers by up to 0.7 eV, and the standard errors leave that out.", "A stack has a gap if r²SCAN gives it over 0.3 eV at its one k-point. The others are averaged in, and the mean is unsound if they are the majority.", "By our own rule, a cell is partly crystallised if its cations' strongest Bragg peak is over half a perfect crystal's. Glassy ones have 0.15 to 0.4 of it, and some lie between.", "The hybrid's gaps of these glasses can miss those of real films by about 2 eV either way. Silica's is 9.9 eV against a measured 8.9 (Afanas'ev and Stesmans, 2000)."], "this_stack": {"electron_barrier_ev": 3.388, "hole_barrier_ev": 3.905, "r2scan_gap_at_one_k_point_ev": 1.481}, "mean_of_all_stacks": {"electron_barrier_ev": 3.739, "hole_barrier_ev": 3.553, "percent_with_a_gap": 100.0}, "partly_crystallised": false, "strongest_bragg_peak_of_the_cations": 0.144, "mean_atom_of_the_channel_faces": {"bonds_to_insulator_anions": 2.188, "bonds_to_insulator_cations": 0.062, "bonds_along_the_face": 0.0, "share_with_under_four_bonds": 0.062}, "largest_force_left_ev_angstrom": 0.112, "quench_ps": 13.8, "structure_from_learned_potential": {"lattice_angstrom": [[11.782, 0.0, 0.0], [0.0, 11.782, 0.0], [0.0, 0.0, 32.999]], "sites_fractional": [["Ga", 0.9492, 0.9693, 0.4348], ["In", 0.2667, 0.2613, 0.449], ["Ga", 0.0228, 0.5121, 0.4385], ["In", 0.2225, 0.7471, 0.4625], ["Ga", 0.561, 0.0219, 0.4406], ["In", 0.7439, 0.2544, 0.4535], ["Ga", 0.4673, 0.4715, 0.444], ["In", 0.7599, 0.7651, 0.4354], ["As", 0.1286, 0.3713, 0.3998], ["As", 0.3976, 0.1252, 0.4059], ["As", 0.1106, 0.8685, 0.406], ["As", 0.375, 0.6352, 0.4091], ["As", 0.6128, 0.371, 0.4031], ["As", 0.8854, 0.144, 0.4038], ["As", 0.6233, 0.8808, 0.3919], ["As", 0.894, 0.6292, 0.3976], ["Ga", 0.0074, 0.2544, 0.3563], ["In", 0.2534, 0.0014, 0.3609], ["Ga", 0.0038, 0.7536, 0.3549], ["In", 0.2574, 0.508, 0.358], ["Ga", 0.4997, 0.2477, 0.3572], ["In", 0.7612, 0.0138, 0.3545], ["Ga", 0.4938, 0.7463, 0.3579], ["In", 0.749, 0.4993, 0.358], ["As", 0.1151, 0.125, 0.3124], ["As", 0.385, 0.375, 0.3124], ["As", 0.1151, 0.625, 0.3124], ["As", 0.385, 0.875, 0.3124], ["As", 0.6151, 0.125, 0.3124], ["As", 0.885, 0.375, 0.3124], ["As", 0.6151, 0.625, 0.3124], ["As", 0.885, 0.875, 0.3124], ["Ga", 0.0, 0.0, 0.2678], ["In", 0.25, 0.25, 0.2678], ["Ga", 0.0, 0.5, 0.2678], ["In", 0.25, 0.75, 0.2678], ["Ga", 0.5, 0.0, 0.2678], ["In", 0.75, 0.25, 0.2678], ["Ga", 0.5, 0.5, 0.2678], ["In", 0.75, 0.75, 0.2678], ["As", 0.1151, 0.375, 0.2231], ["As", 0.385, 0.125, 0.2231], ["As", 0.1151, 0.875, 0.2231], ["As", 0.385, 0.625, 0.2231], ["As", 0.6151, 0.375, 0.2231], ["As", 0.885, 0.125, 0.2231], ["As", 0.6151, 0.875, 0.2231], ["As", 0.885, 0.625, 0.2231], ["Ga", 0.0, 0.25, 0.1785], ["In", 0.25, 0.0, 0.1785], ["Ga", 0.0, 0.75, 0.1785], ["In", 0.25, 0.5, 0.1785], ["Ga", 0.5, 0.25, 0.1785], ["In", 0.75, 0.0, 0.1785], ["Ga", 0.5, 0.75, 0.1785], ["In", 0.75, 0.5, 0.1785], ["As", 0.1151, 0.125, 0.1339], ["As", 0.385, 0.375, 0.1339], ["As", 0.1151, 0.625, 0.1339], ["As", 0.385, 0.875, 0.1339], ["As", 0.6151, 0.125, 0.1339], ["As", 0.885, 0.375, 0.1339], ["As", 0.6151, 0.625, 0.1339], ["As", 0.885, 0.875, 0.1339], ["Ga", 0.9996, 0.0056, 0.0903], ["In", 0.2553, 0.2413, 0.0879], ["Ga", 0.9906, 0.5126, 0.0918], ["In", 0.2476, 0.7497, 0.0885], ["Ga", 0.5064, 0.9955, 0.0877], ["In", 0.7357, 0.2599, 0.0893], ["Ga", 0.5017, 0.4986, 0.0887], ["In", 0.7465, 0.7536, 0.0885], ["As", 0.1198, 0.3907, 0.0505], ["As", 0.3767, 0.0956, 0.0419], ["As", 0.1119, 0.8799, 0.0458], ["As", 0.3863, 0.6246, 0.0441], ["As", 0.5928, 0.365, 0.0391], ["As", 0.8829, 0.1388, 0.0499], ["As", 0.6245, 0.8842, 0.039], ["As", 0.8917, 0.6404, 0.0461], ["Ga", 0.9909, 0.2788, 0.0101], ["In", 0.2565, 0.951, 0.989], ["Ga", 0.9966, 0.8082, 0.9888], ["In", 0.2824, 0.4577, 0.0031], ["Ga", 0.4384, 0.2178, 0.9874], ["In", 0.7854, 0.008, 0.9978], ["Ga", 0.5075, 0.7457, 0.9999], ["In", 0.7565, 0.4962, 0.0156], ["O", 0.7427, 0.7873, 0.5533], ["Si", 0.3172, 0.7994, 0.7913], ["O", 0.6242, 0.6222, 0.7751], ["O", 0.4959, 0.2779, 0.8712], ["Si", 0.9985, 0.0297, 0.8648], ["O", 0.8757, 0.1691, 0.6346], ["Si", 0.1939, 0.2407, 0.5405], ["O", 0.5369, 0.0551, 0.8736], ["O", 0.3345, 0.2527, 0.5504], ["O", 0.5458, 0.7939, 0.6003], ["O", 0.3664, 0.3884, 0.4749], ["O", 0.4386, 0.1511, 0.7887], ["Y", 0.6683, 0.3673, 0.8439], ["Y", 0.0741, 0.9523, 0.7006], ["O", 0.6904, 0.2142, 0.8887], ["O", 0.2528, 0.9693, 0.6903], ["O", 0.5555, 0.5066, 0.9051], ["O", 0.5472, 0.2346, 0.542], ["Si", 0.4173, 0.5117, 0.9169], ["Si", 0.4932, 0.9419, 0.5903], ["O", 0.4722, 0.9713, 0.717], ["Si", 0.1087, 0.8136, 0.5639], ["Si", 0.8777, 0.431, 0.9364], ["Si", 0.7519, 0.5009, 0.6204], ["Si", 0.4186, 0.9375, 0.5038], ["Si", 0.9995, 0.1338, 0.7503], ["Y", 0.5249, 0.9077, 0.8374], ["Si", 0.8873, 0.4428, 0.7359], ["O", 0.4234, 0.0808, 0.5882], ["O", 0.1758, 0.192, 0.4953], ["O", 0.9553, 0.2033, 0.7887], ["O", 0.6723, 0.0992, 0.4692], ["Si", 0.3577, 0.4469, 0.7743], ["Y", 0.3186, 0.0742, 0.7475], ["O", 0.4888, 0.3546, 0.6826], ["O", 0.7702, 0.1356, 0.9558], ["Si", 0.3548, 0.3327, 0.6912], ["Si", 0.2311, 0.5567, 0.6648], ["O", 0.7525, 0.4984, 0.9428], ["O", 0.9293, 0.0177, 0.7413], ["Si", 0.9719, 0.6571, 0.9137], ["O", 0.8466, 0.8986, 0.4679], ["O", 0.0056, 0.9004, 0.5548], ["O", 0.7218, 0.6349, 0.6062], ["O", 0.5527, 0.4907, 0.4927], ["O", 0.8402, 0.3605, 0.8324], ["O", 0.8033, 0.3428, 0.7224], ["O", 0.977, 0.416, 0.773], ["Y", 0.3393, 0.7347, 0.5844], ["O", 0.1475, 0.1488, 0.5737], ["Si", 0.1399, 0.6967, 0.7339], ["O", 0.247, 0.7353, 0.825], ["Si", 0.7685, 0.726, 0.8606], ["O", 0.5034, 0.4071, 0.6032], ["Si", 0.1411, 0.8301, 0.908], ["O", 0.7144, 0.8398, 0.8407], ["O", 0.8171, 0.5528, 0.7493], ["O", 0.1956, 0.7628, 0.5285], ["O", 0.3511, 0.4441, 0.8808], ["O", 0.8265, 0.0982, 0.5494], ["O", 0.5183, 0.1827, 0.9432], ["O", 0.3343, 0.3485, 0.7399], ["O", 0.277, 0.2601, 0.842], ["O", 0.4259, 0.5488, 0.7528], ["O", 0.0488, 0.69, 0.5754], ["O", 0.6123, 0.9932, 0.5741], ["Si", 0.5684, 0.3701, 0.6434], ["O", 0.9536, 0.5178, 0.9082], ["O", 0.9717, 0.4796, 0.6989], ["Y", 0.1367, 0.5964, 0.8268], ["Si", 0.5955, 0.0194, 0.7259], ["O", 0.6432, 0.2524, 0.6376], ["Si", 0.3853, 0.3397, 0.8507], ["O", 0.4894, 0.8073, 0.8876], ["O", 0.1693, 0.2689, 0.9098], ["O", 0.071, 0.664, 0.7733], ["O", 0.9018, 0.1015, 0.8904], ["O", 0.1004, 0.1204, 0.8538], ["Si", 0.6328, 0.5974, 0.5032], ["O", 0.5752, 0.6387, 0.5463], ["O", 0.9076, 0.4009, 0.9834], ["O", 0.1168, 0.594, 0.473], ["O", 0.9719, 0.2035, 0.7069], ["O", 0.4039, 0.0758, 0.5093], ["Si", 0.4362, 0.1576, 0.5473], ["O", 0.7648, 0.5577, 0.5126], ["O", 0.7482, 0.4165, 0.5831], ["Y", 0.2738, 0.0675, 0.6333], ["O", 0.074, 0.7772, 0.7025], ["Si", 0.8524, 0.4445, 0.5078], ["O", 0.0265, 0.3296, 0.6428], ["O", 0.4013, 0.8218, 0.9647], ["O", 0.6358, 0.6919, 0.4695], ["O", 0.4181, 0.8857, 0.5502], ["O", 0.8821, 0.8926, 0.9714], ["O", 0.7954, 0.7727, 0.7615], ["O", 0.3423, 0.9336, 0.7955], ["Si", 0.9557, 0.3291, 0.8103], ["O", 0.0739, 0.0914, 0.6478], ["O", 0.2602, 0.7738, 0.7456], ["O", 0.1934, 0.8617, 0.5985], ["O", 0.6675, 0.4658, 0.6562], ["O", 0.4082, 0.9169, 0.6296], ["O", 0.4505, 0.7492, 0.7907], ["O", 0.2894, 0.4318, 0.6657], ["O", 0.6537, 0.2415, 0.801], ["O", 0.072, 0.1962, 0.9746], ["Y", 0.4306, 0.4252, 0.5438], ["Si", 0.7599, 0.6495, 0.7762], ["Si", 0.0015, 0.4646, 0.6523], ["O", 0.5485, 0.926, 0.4871], ["O", 0.4053, 0.4542, 0.96], ["Y", 0.7484, 0.197, 0.6898], ["O", 0.1953, 0.5881, 0.7106], ["O", 0.1338, 0.839, 0.957], ["O", 0.3174, 0.2035, 0.6796], ["Si", 0.6421, 0.7225, 0.578], ["O", 0.866, 0.3118, 0.9136], ["O", 0.9694, 0.6744, 0.961], ["Y", 0.9824, 0.0662, 0.5805], ["O", 0.9486, 0.4954, 0.5381], ["O", 0.9394, 0.976, 0.8263], ["Y", 0.7126, 0.2364, 0.5725], ["O", 0.2473, 0.0767, 0.9458], ["O", 0.2888, 0.276, 0.9783], ["O", 0.2746, 0.8399, 0.8988], ["O", 0.5087, 0.7239, 0.7137], ["O", 0.3205, 0.57, 0.5555], ["Si", 0.5552, 0.1705, 0.8968], ["O", 0.6018, 0.6443, 0.9704], ["O", 0.1555, 0.3695, 0.5454], ["O", 0.0968, 0.698, 0.894], ["O", 0.0658, 0.3387, 0.841], ["O", 0.6884, 0.6734, 0.8956], ["Y", 0.8785, 0.6506, 0.5647], ["O", 0.8908, 0.5216, 0.6278], ["Si", 0.9931, 0.2027, 0.6582], ["O", 0.1305, 0.0946, 0.7477], ["Si", 0.1508, 0.2448, 0.8622], ["Si", 0.8125, 0.1827, 0.9138], ["O", 0.3308, 0.8846, 0.4732], ["O", 0.9036, 0.4346, 0.4626], ["O", 0.787, 0.6294, 0.825], ["Si", 0.1931, 0.2003, 0.9524], ["O", 0.621, 0.0167, 0.7784], ["O", 0.7096, 0.0054, 0.7017], ["Y", 0.3786, 0.8208, 0.6868], ["Y", 0.8099, 0.9342, 0.7859], ["Si", 0.5688, 0.1594, 0.7796], ["O", 0.1128, 0.5354, 0.6382], ["O", 0.0635, 0.9274, 0.8887], ["Y", 0.7225, 0.967, 0.5201], ["Si", 0.648, 0.5875, 0.9296], ["O", 0.5862, 0.1634, 0.7291], ["O", 0.4443, 0.3925, 0.8098], ["O", 0.3687, 0.64, 0.918], ["O", 0.8908, 0.7306, 0.8836], ["O", 0.3051, 0.662, 0.6462], ["Y", 0.1409, 0.5466, 0.5379], ["Si", 0.3874, 0.7781, 0.9167], ["O", 0.7831, 0.3244, 0.5114], ["O", 0.2474, 0.4846, 0.798], ["Si", 0.5047, 0.6611, 0.7561]]}, "structure_after_r2scan": {"lattice_angstrom": [[11.782, 0.0, 0.0], [0.0, 11.782, 0.0], [0.0, 0.0, 32.999]], "sites_fractional": [["Ga", 0.9454, 0.9656, 0.4362], ["In", 0.2624, 0.2572, 0.4476], ["Ga", 0.0175, 0.5088, 0.4379], ["In", 0.2157, 0.7405, 0.4612], ["Ga", 0.56, 0.0182, 0.441], ["In", 0.7409, 0.2484, 0.4533], ["Ga", 0.4642, 0.4676, 0.4432], ["In", 0.757, 0.762, 0.4361], ["As", 0.1249, 0.37, 0.3993], ["As", 0.3973, 0.1231, 0.4058], ["As", 0.1062, 0.8666, 0.4058], ["As", 0.3743, 0.6335, 0.4093], ["As", 0.6111, 0.3675, 0.4033], ["As", 0.8862, 0.1415, 0.4045], ["As", 0.6221, 0.8782, 0.392], ["As", 0.8912, 0.6283, 0.3977], ["Ga", 0.0054, 0.253, 0.3559], ["In", 0.2515, 0.9992, 0.3612], ["Ga", 0.0015, 0.7519, 0.3547], ["In", 0.2565, 0.5071, 0.3582], ["Ga", 0.4984, 0.2464, 0.3568], ["In", 0.7605, 0.0125, 0.3549], ["Ga", 0.4921, 0.7444, 0.3578], ["In", 0.7469, 0.4971, 0.3583], ["As", 0.1151, 0.125, 0.3124], ["As", 0.385, 0.375, 0.3124], ["As", 0.1151, 0.625, 0.3124], ["As", 0.385, 0.875, 0.3124], ["As", 0.6151, 0.125, 0.3124], ["As", 0.885, 0.375, 0.3124], ["As", 0.6151, 0.625, 0.3124], ["As", 0.885, 0.875, 0.3124], ["Ga", 0.0, 0.0, 0.2678], ["In", 0.25, 0.25, 0.2678], ["Ga", 0.0, 0.5, 0.2678], ["In", 0.25, 0.75, 0.2678], ["Ga", 0.5, 0.0, 0.2678], ["In", 0.75, 0.25, 0.2678], ["Ga", 0.5, 0.5, 0.2678], ["In", 0.75, 0.75, 0.2678], ["As", 0.1151, 0.375, 0.2231], ["As", 0.385, 0.125, 0.2231], ["As", 0.1151, 0.875, 0.2231], ["As", 0.385, 0.625, 0.2231], ["As", 0.6151, 0.375, 0.2231], ["As", 0.885, 0.125, 0.2231], ["As", 0.6151, 0.875, 0.2231], ["As", 0.885, 0.625, 0.2231], ["Ga", 0.0, 0.25, 0.1785], ["In", 0.25, 0.0, 0.1785], ["Ga", 0.0, 0.75, 0.1785], ["In", 0.25, 0.5, 0.1785], ["Ga", 0.5, 0.25, 0.1785], ["In", 0.75, 0.0, 0.1785], ["Ga", 0.5, 0.75, 0.1785], ["In", 0.75, 0.5, 0.1785], ["As", 0.1151, 0.125, 0.1339], ["As", 0.385, 0.375, 0.1339], ["As", 0.1151, 0.625, 0.1339], ["As", 0.385, 0.875, 0.1339], ["As", 0.6151, 0.125, 0.1339], ["As", 0.885, 0.375, 0.1339], ["As", 0.6151, 0.625, 0.1339], ["As", 0.885, 0.875, 0.1339], ["Ga", 0.9978, 0.0058, 0.0898], ["In", 0.253, 0.2422, 0.0874], ["Ga", 0.9937, 0.5105, 0.0903], ["In", 0.2471, 0.75, 0.0886], ["Ga", 0.5044, 0.9939, 0.087], ["In", 0.7334, 0.2639, 0.0902], ["Ga", 0.5041, 0.4976, 0.0888], ["In", 0.7471, 0.7523, 0.087], ["As", 0.1117, 0.3832, 0.0478], ["As", 0.3613, 0.0818, 0.0434], ["As", 0.0935, 0.863, 0.0468], ["As", 0.3783, 0.6149, 0.0444], ["As", 0.5878, 0.361, 0.0405], ["As", 0.8711, 0.1329, 0.0508], ["As", 0.6125, 0.8746, 0.0375], ["As", 0.8911, 0.6365, 0.0426], ["Ga", 0.9757, 0.2686, 0.0101], ["In", 0.235, 0.9229, 0.9904], ["Ga", 0.9675, 0.787, 0.987], ["In", 0.2787, 0.447, 0.0018], ["Ga", 0.3873, 0.1569, 0.9771], ["In", 0.7659, 0.0039, 0.9989], ["Ga", 0.4916, 0.7332, 0.9983], ["In", 0.7478, 0.4906, 0.0162], ["O", 0.738, 0.7796, 0.5565], ["Si", 0.3069, 0.7669, 0.7919], ["O", 0.6, 0.5889, 0.7571], ["O", 0.4767, 0.2664, 0.8681], ["Si", 0.973, 0.0092, 0.8629], ["O", 0.8623, 0.1532, 0.6428], ["Si", 0.1856, 0.239, 0.5387], ["O", 0.5261, 0.0439, 0.8672], ["O", 0.3261, 0.2465, 0.5475], ["O", 0.5346, 0.79, 0.6001], ["O", 0.3614, 0.3849, 0.4734], ["O", 0.4155, 0.1229, 0.7879], ["Y", 0.6479, 0.3562, 0.8394], ["Y", 0.0547, 0.9486, 0.6965], ["O", 0.6704, 0.2054, 0.8867], ["O", 0.2335, 0.9633, 0.6892], ["O", 0.5353, 0.5043, 0.9003], ["O", 0.5369, 0.2284, 0.5385], ["Si", 0.3975, 0.5026, 0.9123], ["Si", 0.4844, 0.9372, 0.5894], ["O", 0.4476, 0.9407, 0.7208], ["Si", 0.098, 0.8141, 0.5627], ["Si", 0.8562, 0.4142, 0.935], ["Si", 0.7341, 0.4933, 0.6221], ["Si", 0.4139, 0.9306, 0.5022], ["Si", 0.9858, 0.1162, 0.751], ["Y", 0.5099, 0.8903, 0.8358], ["Si", 0.8791, 0.4162, 0.7354], ["O", 0.4142, 0.0751, 0.5854], ["O", 0.1641, 0.1935, 0.4934], ["O", 0.9413, 0.183, 0.79], ["O", 0.6696, 0.0947, 0.4705], ["Si", 0.3271, 0.4188, 0.7694], ["Y", 0.2934, 0.0252, 0.7545], ["O", 0.4708, 0.3397, 0.6801], ["O", 0.7472, 0.1208, 0.9534], ["Si", 0.3341, 0.3227, 0.6848], ["Si", 0.213, 0.5542, 0.6615], ["O", 0.7297, 0.4787, 0.9396], ["O", 0.8978, 0.018, 0.7358], ["Si", 0.9418, 0.6397, 0.9058], ["O", 0.8428, 0.8948, 0.4691], ["O", 0.9994, 0.9048, 0.5527], ["O", 0.7043, 0.6277, 0.6094], ["O", 0.5466, 0.4871, 0.4926], ["O", 0.8208, 0.3413, 0.8311], ["O", 0.8055, 0.3094, 0.7201], ["O", 0.9662, 0.3944, 0.7737], ["Y", 0.3291, 0.7301, 0.58], ["O", 0.1395, 0.1465, 0.5715], ["Si", 0.121, 0.6922, 0.7332], ["O", 0.2435, 0.6903, 0.8238], ["Si", 0.7398, 0.6974, 0.8542], ["O", 0.4928, 0.3977, 0.601], ["Si", 0.1135, 0.81, 0.9076], ["O", 0.6933, 0.8162, 0.8361], ["O", 0.8, 0.5175, 0.7511], ["O", 0.1861, 0.7604, 0.5283], ["O", 0.3316, 0.4321, 0.8764], ["O", 0.8152, 0.0967, 0.5511], ["O", 0.4924, 0.1578, 0.9381], ["O", 0.3097, 0.3242, 0.7338], ["O", 0.2564, 0.238, 0.8432], ["O", 0.3889, 0.5274, 0.7502], ["O", 0.0353, 0.6921, 0.5745], ["O", 0.6048, 0.9875, 0.5742], ["Si", 0.553, 0.3576, 0.6418], ["O", 0.9343, 0.4992, 0.907], ["O", 0.9621, 0.4648, 0.7], ["Y", 0.1157, 0.5671, 0.8235], ["Si", 0.57, 0.996, 0.7249], ["O", 0.6284, 0.2403, 0.6357], ["Si", 0.3628, 0.3233, 0.8479], ["O", 0.4657, 0.7973, 0.8869], ["O", 0.1452, 0.2447, 0.9101], ["O", 0.0552, 0.6496, 0.7722], ["O", 0.8759, 0.0844, 0.8868], ["O", 0.08, 0.0966, 0.8539], ["Si", 0.6272, 0.5933, 0.5036], ["O", 0.569, 0.6345, 0.5466], ["O", 0.8906, 0.3899, 0.9821], ["O", 0.111, 0.5899, 0.4729], ["O", 0.003, 0.1948, 0.7095], ["O", 0.3943, 0.0686, 0.5067], ["Si", 0.4267, 0.1511, 0.5444], ["O", 0.7586, 0.5523, 0.5135], ["O", 0.7362, 0.4127, 0.5838], ["Y", 0.2582, 0.0599, 0.6283], ["O", 0.0522, 0.775, 0.7036], ["Si", 0.8465, 0.4401, 0.5079], ["O", 0.0064, 0.3196, 0.6417], ["O", 0.3777, 0.8062, 0.9633], ["O", 0.6327, 0.6897, 0.4707], ["O", 0.4107, 0.8813, 0.5489], ["O", 0.8817, 0.9042, 0.9746], ["O", 0.774, 0.7404, 0.7615], ["O", 0.3308, 0.899, 0.8031], ["Si", 0.9383, 0.3087, 0.8107], ["O", 0.0611, 0.0842, 0.6441], ["O", 0.2389, 0.7703, 0.7472], ["O", 0.1826, 0.8621, 0.5977], ["O", 0.6507, 0.4519, 0.6573], ["O", 0.3981, 0.9148, 0.6287], ["O", 0.4392, 0.7228, 0.7843], ["O", 0.2775, 0.4342, 0.6635], ["O", 0.6268, 0.227, 0.7977], ["O", 0.0539, 0.1742, 0.9765], ["Y", 0.4184, 0.4199, 0.5414], ["Si", 0.7276, 0.6166, 0.7712], ["Si", 0.985, 0.4536, 0.6525], ["O", 0.5453, 0.9214, 0.4874], ["O", 0.3899, 0.4452, 0.9555], ["Y", 0.7239, 0.1725, 0.688], ["O", 0.1799, 0.5914, 0.7071], ["O", 0.1094, 0.8125, 0.9569], ["O", 0.2921, 0.2056, 0.6653], ["Si", 0.6327, 0.7172, 0.5793], ["O", 0.8511, 0.2932, 0.9131], ["O", 0.9101, 0.6817, 0.9496], ["Y", 0.974, 0.0665, 0.5794], ["O", 0.9414, 0.4874, 0.5396], ["O", 0.9177, 0.9558, 0.8232], ["Y", 0.6975, 0.2341, 0.57], ["O", 0.2491, 0.0701, 0.952], ["O", 0.2677, 0.2677, 0.9767], ["O", 0.2466, 0.8271, 0.8979], ["O", 0.4664, 0.6943, 0.7048], ["O", 0.3117, 0.5671, 0.5523], ["Si", 0.5368, 0.1569, 0.8925], ["O", 0.5841, 0.6319, 0.9684], ["O", 0.1532, 0.369, 0.5454], ["O", 0.0723, 0.68, 0.8923], ["O", 0.0448, 0.3175, 0.8428], ["O", 0.6819, 0.6655, 0.897], ["Y", 0.8673, 0.6372, 0.5684], ["O", 0.8731, 0.5142, 0.6306], ["Si", 0.9846, 0.1936, 0.6608], ["O", 0.1069, 0.0504, 0.7542], ["Si", 0.1294, 0.2216, 0.8624], ["Si", 0.7908, 0.1678, 0.9116], ["O", 0.3283, 0.8731, 0.472], ["O", 0.8996, 0.4317, 0.4631], ["O", 0.7187, 0.5932, 0.8214], ["Si", 0.172, 0.1879, 0.9538], ["O", 0.6039, 0.9983, 0.7768], ["O", 0.6802, 0.98, 0.6988], ["Y", 0.3502, 0.8107, 0.6816], ["Y", 0.7925, 0.9087, 0.7814], ["Si", 0.5452, 0.1384, 0.7778], ["O", 0.093, 0.5266, 0.6371], ["O", 0.0324, 0.907, 0.8892], ["Y", 0.7183, 0.9608, 0.521], ["Si", 0.6303, 0.5746, 0.9277], ["O", 0.5579, 0.1396, 0.7271], ["O", 0.4152, 0.3682, 0.805], ["O", 0.3422, 0.6282, 0.9142], ["O", 0.8748, 0.6874, 0.8657], ["O", 0.2811, 0.6589, 0.6405], ["Y", 0.1302, 0.5447, 0.5372], ["Si", 0.3616, 0.7656, 0.9148], ["O", 0.777, 0.3206, 0.5116], ["O", 0.2141, 0.4472, 0.7934], ["Si", 0.4752, 0.6333, 0.7472]]}, "definitions": "The barrier for holes is the channel's valence edge less the insulator's, and that for electrons is the insulator's conduction edge less the channel's. By our own rule, the glass's valence edge passes over one filled level for every 20 anions, which in oxides usually puts it 0.2 to 0.7 eV under the highest, and with nitrogen can put it further. Its conduction edge passes over up to as many empty levels that are spread over fewer than ten atoms.", "run_times": ["r²SCAN and HSE06 on the channel's crystal in our DFT code (8 atoms): 279 s on 16 vCPUs (AMD EPYC).", "melt, quench and vibrations of the glass with PET-MAD, 6 runs (114 atoms): 1,018 to 1,078 s each on 4 vCPUs (Intel Xeon).", "r²SCAN relaxation of the glass in our DFT code, 6 runs (114 atoms): 362 to 572 s each on 16 vCPUs (AMD EPYC, Intel Xeon).", "levels of the glass in our DFT code, once with HSE06 and twice with dielectric-dependent PBE0, 6 runs (114 atoms): 192 to 746 s each on 16 vCPUs (AMD EPYC, Intel Xeon).", "melt and quench of the insulator on the channel with PET-MAD, 10 runs (251 atoms): 561 to 1,678 s each on 16 vCPUs (AMD EPYC, Intel Xeon).", "r²SCAN relaxation of the stack in our DFT code, 10 runs (251 atoms): 242 to 694 s each on 16 vCPUs (AMD EPYC, Intel Xeon)."]}